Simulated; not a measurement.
{"formula": "CrIrO4", "space_group": "P2/c", "property": "Bader charges", "method": {"name": "r²SCAN+U (U = 1 eV on Cr), with Bader's analysis of the density", "program": "our DFT code", "known_error": "In our tests on over 100 crystals, our DFT code's and VASP's mean charges of an element differed by 0.01 e in the median, and by about 0.3 e at most, in perchlorates, where our DFT code's match a calculation with all the electrons."}, "notes": ["A Bader charge is not an oxidation state: in a salt it's usually smaller, and in an alloy it also counts how the atoms share the space.", "Our own script averages the atoms' charges, and gives any maximum of the density on a bond between two like atoms of a non-metal or metalloid to those atoms.", "Electrons between the atoms, as in an electride, count as an atom's unless the density has a maximum there.", "The values leave out spin–orbit coupling.", "The remaining notes are on the crystal's structure and ground state.", "The magnetic orders were compared without spin–orbit coupling, which is strong on Ir, and can change which is lowest.", "r²SCAN+U can choose the wrong magnetic order, or give one to a crystal that really has none."], "caution": "The crystal's structure or ground state is in some doubt; see the notes after the results.", "structure": {"cell": {"a": 4.32, "b": 5.537, "c": 5.065, "beta": 90.78}, "sites": [["Cr", "2e", 0, 0.1392, 0.25], ["Ir", "2f", 0.5, 0.6472, 0.25], ["O", "4g", 0.2328, 0.1138, 0.581], ["O", "4g", 0.2626, 0.382, 0.0807]], "relaxed_in": "r²SCAN+U (U = 1 eV on Cr)", "starting_structure": "a calculated one from the Open Quantum Materials Database"}, "values": {"mean_charges_e": {"Cr": 1.97, "Ir": 1.99, "O": -0.99}, "mean_basin_volumes_Å3": {"Cr": 7.4, "Ir": 11.4, "O": 10.4}}, "ground_state": {"method": "r²SCAN+U", "program": "our DFT code", "energy_above_hull_meV_per_atom": 63, "magnetic_order": "ferrimagnetic"}, "notes_on_the_results": {"notes": ["The remaining notes are on the crystal's structure and ground state.", "The crystal's relaxation began in space group P-1 with 12 atoms in the primitive cell, and ended within 0.03 Å of the higher symmetry of space group P2/c.", "The crystal lies 63 meV per atom above another structure of this formula, one from the Materials Project in space group Cmmm.", "The crystal comes out as a metal with its U, which suits insulators: a U favours moments, and an order of charges or orbitals that would open a gap can be missed.", "Spin–orbit coupling takes the ground state's density of states at the Fermi level from 0.33 to 0.40 per eV per atom."]}, "run_times": {"this_property": ["Our DFT code, r²SCAN+U single point with Bader charges (12 atoms, 720 k-points, spin-polarised): 62 s on 16 vCPUs (Intel Xeon)."]}}